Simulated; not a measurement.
{"formula": "HfCo2Sn2", "space_group": "Pmmn", "property": "magnetic ground state among collinear orders", "method": {"name": "r²SCAN", "program": "dft", "known_error": "On metals of V to Ni other than oxides and halides in our tests, it told rightly whether a magnet has a net moment or is an antiferromagnet in 82 of 96, made strong magnets' net moments 14% too large on average, and gave moments to 13 of 22 that have no magnetic order. Its competing phases and elements may have used any of our builds. Put on one zero, their energies agreed within 0.13 meV per atom in nine of ten, but about one magnetic run in fifty ended in another state."}, "notes": ["The moments are spins alone, and a site's is that within a sphere whose radius is about 0.4 of its atom's shortest bond.", "A label such as Co1 counts that element's sites, in the structure's order.", "The values with spin–orbit coupling rest on a further run, with no atom moved and the spins started along c. All the others leave it out.", "The polarisation is averaged over about 0.1 eV.", "Moments that are too large can reverse the polarisation's sign, as they do in iron.", "r²SCAN puts the magnetic metals Cr, Fe and Co too low in energy beside many of their compounds, so one that has been made can seem unstable, most of all where that element is among its competing phases. r²SCAN puts grey tin, the reference for Sn, about 0.1 eV per atom too far below white tin, the metal (against the real difference in Mehl et al., arXiv:2010.07168). So a metal's formation energy can be about 0.1 eV too high for each Sn atom, as our fit to measured intermetallics also finds, with a wide scatter. That changes its energy above the hull only where elemental Sn is a competing phase.", "In our tests r²SCAN made most magnetic metals' net moments too large, a few by over half. A weak moment can be several times too large, and even a large one may not be real."], "caution": "Some of these results are doubtful; see the notes after them.", "structure": {"origin_choice": 2, "cell": {"a": 4.309, "b": 4.365, "c": 9.263}, "sites": [["Hf", "2a", 0.25, 0.25, 0.1699], ["Co", "2b", 0.25, 0.75, 0.3284], ["Co", "2b", 0.25, 0.75, 0.9991], ["Sn", "2a", 0.25, 0.25, 0.4945], ["Sn", "2a", 0.25, 0.25, 0.8298]], "relaxed_in": "r²SCAN", "starting_structure": "a calculated one from the Alexandria database"}, "values": {"magnetic_order": "ferromagnetic", "kind_of_order_is_decided_in_this_method": false, "net_moment_μB_per_formula_unit": 0.7, "magnetisation_T": 0.093, "site_moments_μB": {"Hf": -0.06, "Co1": -0.25, "Co2": 1.11}, "spin_polarisation_at_fermi_level_percent": 28, "with_spin_orbit": {"sizes_of_spin_moments_μB": {"Co": {"from": 0.24, "to": 1.1}}, "net_spin_moment_μB_per_formula_unit": 0.69}, "without_it_on_the_same_k_points": {"sizes_of_spin_moments_μB": {"Co": {"from": 0.25, "to": 1.1}}, "net_spin_moment_μB_per_formula_unit": 0.69}, "list_of_orders": [{"order": "parallel spins", "energy_meV_per_magnetic_atom": 0}, {"order": "spins opposed in none of the Co2–Co2 pairs at 3.07 Å, none at 4.37 Å and all at 9.26 Å", "energy_meV_per_magnetic_atom": 1.6}, {"order": "spins opposed in 1/4 of the Co2–Co2 pairs at 3.07 Å, half at 4.37 Å and none at 9.26 Å", "energy_meV_per_magnetic_atom": 21}, {"order": "spins opposed in half of the Co2–Co2 pairs at 3.07 Å, none at 4.37 Å and all at 9.26 Å", "energy_meV_per_magnetic_atom": 62}, {"order": "spins opposed in all of the Co2–Co2 pairs at 3.07 Å, none at 4.37 Å and all at 9.26 Å (0.8 μB on Co)", "energy_meV_per_magnetic_atom": 185}]}, "ground_state": {"method": "r²SCAN", "program": "dft", "energy_above_hull_meV_per_atom": 92}, "notes_on_the_results": {"notes": ["By their coarse meshes of k-points, the list's energies can be several meV off.", "The magnetic order is undecided, since the lowest states are too close to rank with confidence. One of them has opposed spins and no net moment, and the values are for another.", "This is the lowest state found from 12 collinear starts. The list's distances and energies, per magnetic atom, are from rougher runs with fewer k-points, on the structure relaxed from parallel spins. With the two compared states relaxed and with the full k-points, the best other state lies 1.7 meV per magnetic atom higher. The list leaves out further states, from +65 up. The atoms that count as magnetic here are half of the Co."]}}